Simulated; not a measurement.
{"formula": "Ba6SnGe2", "space_group": "Immm", "property": "band gap", "method": {"name": "HSE06, without phonons or spin–orbit coupling, but for the values that name the coupling", "program": "dft", "known_error": "We have no test on such magnets, and in our tests on 44 magnetic insulators of 3d metals HSE06 missed the measured gap by 0.7 eV on average."}, "notes": ["That is with the moments along c, and is only an estimate, since a magnet's band edges may be other states in the two methods.", "Coordinates of k are in the reciprocal axes of the conventional cell.", "The remaining notes are on the crystal's structure and ground state.", "r²SCAN can choose the wrong magnetic order, or give one to a crystal that really has none."], "values": {"band_gap_eV": 0.47, "gap_type": "indirect, but nearly direct", "least_direct_gap_eV": 0.48, "least_direct_gap_at": "zone-boundary point k = (0.5, 0.5, 0)", "band_gap_with_spin_orbit_eV": 0.47}, "structure": {"cell": {"a": 10.885, "b": 11.63, "c": 11.988}, "sites": [["Ba", "8l", 0, 0.2019, 0.2266], ["Ba", "8m", 0.3017, 0, 0.329], ["Ba", "8n", 0.2865, 0.1787, 0], ["Sn", "2a", 0, 0, 0], ["Sn", "2c", 0.5, 0.5, 0], ["Ge", "4g", 0, 0.3772, 0], ["Ge", "4j", 0.5, 0, 0.1108]], "relaxed_in": "r²SCAN", "starting_structure": "a calculated one from the Alexandria database"}, "ground_state": {"method": "r²SCAN", "program": "dft", "energy_above_hull_meV_per_atom": 72, "band_gap_eV": 0.26, "band_gap_with_spin_orbit_eV": 0.26, "magnetic_order": "antiferromagnetic"}, "notes_on_the_results": {"notes": ["Spin–orbit coupling doesn't change the gap in r²SCAN on this structure, and so is taken not to change HSE06's.", "The coupling changes the ground state's gap by at most a third, and on average narrows its direct gaps by under a third of the least one, so the bands are taken not to be inverted by it."]}, "run_times": {"this_property": ["HSE06 single point with band energies, 2 runs (18 atoms, 16 k-points, spin-polarised): 2.1 min (bands at 5 k-points) and 2.2 min (bands at 6 k-points) on 32 vCPUs (Intel Xeon)."]}}